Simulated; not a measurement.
{"formula": "AlTa2O6", "space_group": "P4_2/mnm", "property": "band gap and magnetic moments under pressure", "method": {"name": "r²SCAN, from cells of slightly less and more volume with the shape and atoms relaxed, at 0 K", "program": "dft", "known_error": "In our tests of r²SCAN on nine mostly stiff crystals without moments, the gap's dE/d ln V was on average 1.0 eV from the measured one and its dE/dP 7 meV per GPa, though a soft crystal's error per GPa can be many times that, and those tests say nothing of a magnet's slopes."}, "notes": ["The slopes leave out spin–orbit coupling, which can change them.", "The remaining notes are on the crystal's structure and ground state.", "r²SCAN can choose the wrong magnetic order, or give one to a crystal that really has none."], "caution": "Some of these results are doubtful; see the notes after them.", "structure": {"cell": {"a": 4.632, "c": 8.98}, "sites": [["Al", "2a", 0, 0, 0], ["Ta", "4e", 0, 0, 0.3392], ["O", "4f", 0.2859, 0.2859, 0], ["O", "8j", 0.3053, 0.3053, 0.3398]], "relaxed_in": "r²SCAN", "starting_structure": "a calculated one from the Alexandria database"}, "values": {"gap_slope_with_pressure_meV_per_GPa": -1.7, "gap_slope_with_log_volume_eV": 0.44, "least_direct_gap_slope_with_log_volume_eV": 0.27, "log_moment_slope_with_log_volume": 0.17, "hydrostatic_bulk_modulus_GPa": 258}, "ground_state": {"method": "r²SCAN", "program": "dft", "energy_above_hull_meV_per_atom": 34, "band_gap_eV": 0.72, "band_gap_with_spin_orbit_eV": 0.69, "magnetic_order": "antiferromagnetic"}, "notes_on_the_results": {"notes": ["With 2% less and more volume (steps of 0.02 in ln V), and the shape and atoms relaxed, in the same magnetic order, the pressure changes by +5.39 and −4.94 GPa, which is a bulk modulus of 258 GPa. Each 1% of volume changes a by 0.36% and c by 0.28%.", "The r²SCAN gap changes by −10 meV when squeezed and by +8 meV when stretched, so dE/d ln V is 0.44 eV and dE/dP is −1.7 meV per GPa.", "The least direct gap changes by −6 meV when squeezed and by +5 meV when stretched, so its dE/d ln V is 0.27 eV and its dE/dP is −1.0 meV per GPa.", "The integral of the spin density's size, which is 0.11 μB per atom, changes by −0.35% when squeezed and by +0.32% when stretched, so d ln m/d ln V is 0.17.", "A slope of under 1 eV in the volume is within the method's error, so even its sign is unsure.", "The remaining notes are on the crystal's structure and ground state.", "Where a spin is spread over several atoms, as here, the gap in r²SCAN was typically about half of HSE06's in our tests."]}, "run_times": {"this_property": ["r²SCAN relaxation in a fixed cell, 5 runs (18 atoms, 192 k-points, spin-polarised): from 13 s (1 step) to 26 s (5 steps) on 16 vCPUs (AMD EPYC), summing to 95 s.", "r²SCAN single point with band energies, 3 runs (18 atoms, 192 k-points, bands at 46 k-points, spin-polarised): 11 to 13 s each on 16 vCPUs (AMD EPYC), summing to 37 s.", "Together these used 35 vCPU-minutes."]}}